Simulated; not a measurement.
{"material": "amorphous Zr₇₅Al₁₈Ta₇ oxide", "family": "amorphous high-κ oxides", "design": {"base": "Zr", "second": "Ta", "second_percent": 7, "third": "Al", "third_percent": 18, "fourth": null, "fourth_percent": 0, "nitrogen": 0}, "nominal_atomic_percent": {"Al": 6.11, "O": 66.04, "Ta": 2.38, "Zr": 25.47}, "method": "One cell of this glass, which learned potentials quenched from the melt and DFT then relaxed. One cell's values scatter about the glass's. Springs kept the hot anions from pairing. So fast a quench leaves more disorder than a real glass has, and the composition may really crystallise or unmix. VASP then calculated the cells in r²SCAN+rVV10 at one k-point, without spin. A cell counts as relaxed if no force is over 0.15 eV/Å. A learned potential proposes how the ions follow a strain or a field, and directions in which it slides are pinned. That can leave one cell's modulus a fifth too high. The moduli are Voigt's averages, an upper bound. Neighbours are counted within 1.32 times the cation's usual distance to its three nearest anions, and their means are over the cations. The mean bond length averages each kind of bond's median. The formation energy is from the elements' crystals and molecules, whose runs had their own cutoff and k-meshes, with no correction. The electrons' responses are plain r²SCAN's. The spectrum is of independent electrons on a finer mesh, with the empty bands raised by HSE06's shift. Tauc's line is fitted where α is 30,000 to 200,000 per cm, and no gap is given where it ends well below the cells' lowest transitions. The index is at 633 nm, from ε∞ in a finite field, with that spectrum's dispersion.", "check_against_measurements": {"summary": "Against measurements on dense films and bulk glasses of oxides and oxynitrides, this method's mean error, and its root-mean-square error in a change, were: density 1% low and 5% (45 cases); Young's modulus 18% low and 21% (29 cases); index 1% high and 3% (34 cases); dielectric constant κ 3% low and 37% (76 cases); Tauc gap 13% low and 23% (31 cases, and 1 with no value). Over amorphous materials of all sorts, they were 1% high and 2% for 50 bond lengths, and 1% high and 13% for 53 coordination numbers. No formation energy or thermal conductivity was compared.", "properties": {"density": {"bar": "met", "least_change_taken_as_resolved": "12%"}, "Young's modulus": {"bar": "missed, with an error in a change of 21% (23% among films), against a bar of 11% and 64% for predicting no change", "least_change_taken_as_resolved": "26%"}, "refractive index": {"bar": "missed, with an error in a change of 4.1% among films, against a bar of 3.5% and 19% for predicting no change", "least_change_taken_as_resolved": "7%"}, "dielectric constant κ": {"bar": "missed, with an error in a change of 37% (45% among films), against a bar of 15% and 90% for predicting no change", "least_change_taken_as_resolved": "57%"}, "Tauc gap": {"bar": "missed, with an error in a change of 23%, against a bar of 9% and 39% for predicting no change", "least_change_taken_as_resolved": "26%"}, "mean bond length": {"bar": "missed, with an error in a change of 2.7% among films, against a bar of 2% and 22% for predicting no change", "least_change_taken_as_resolved": "4%"}, "mean coordination number": {"bar": "missed, with an error in a change of 13% (15% among films), against a bar of 10% and 69% for predicting no change", "least_change_taken_as_resolved": "17%"}}}, "known_limit": "In the comparison with measurements, five of nine films with much La or Zr had a calculated κ of 1.6 to 1.8 times the measured one, though two of LaLuO₃ had a third too little. So a rise in κ that comes from adding either may not be real.", "atoms_in_the_cell": {"Al": 6, "O": 64, "Ta": 2, "Zr": 25}, "density_g_per_cm3": 4.948, "youngs_modulus_gpa": 105.593, "mean_coordination": 5.879, "mean_bond_length_angstrom": 2.071, "formation_energy_ev_per_atom": -3.486, "bulk_modulus_gpa": 98.724, "shear_modulus_gpa": 39.945, "failures": [], "structure_from_the_learned_potential": {"cubic_cell_side_angstrom": 10.878, "positions_angstrom": {"Al": [[8.826, 10.182, 10.832], [0.616, 6.575, 1.69], [2.399, 6.795, 10.057], [5.978, 4.208, 0.214], [6.34, 0.966, 7.451], [1.13, 0.747, 3.254]], "O": [[7.861, 2.77, 3.326], [7.599, 3.507, 0.16], [1.764, 2.4, 3.494], [6.851, 0.881, 1.234], [7.576, 10.674, 6.977], [6.268, 7.591, 9.038], [5.62, 1.583, 6.032], [7.164, 0.356, 3.742], [4.987, 6.846, 3.244], [5.308, 9.607, 4.474], [1.971, 0.633, 1.68], [9.988, 4.219, 10.066], [3.012, 7.121, 8.463], [1.238, 3.604, 8.449], [2.665, 9.773, 9.583], [6.028, 4.643, 9.387], [3.165, 4.18, 2.219], [1.196, 4.602, 5.886], [9.577, 6.332, 5.762], [3.81, 7.385, 5.773], [3.642, 9.407, 2.681], [8.247, 5.452, 2.562], [0.834, 9.401, 0.503], [10.252, 0.678, 3.395], [5.928, 4.05, 4.371], [8.029, 8.556, 3.617], [0.351, 6.233, 7.712], [1.256, 0.878, 8.717], [8.662, 5.538, 8.357], [7.101, 6.306, 4.676], [10.168, 3.957, 4.634], [3.273, 7.623, 0.471], [10.49, 7.728, 2.453], [7.297, 10.401, 10.014], [6.838, 2.039, 8.746], [6.721, 8.28, 6.531], [4.564, 1.419, 2.99], [3.382, 5.257, 10.312], [1.315, 9.966, 3.908], [5.78, 5.622, 1.189], [9.667, 9.228, 5.394], [8.908, 7.888, 7.734], [5.288, 10.759, 8.453], [4.859, 2.83, 0.342], [3.048, 10.327, 6.276], [9.019, 10.178, 1.661], [0.46, 8.882, 7.886], [8.11, 4.245, 6.391], [0.777, 6.639, 10.719], [8.867, 6.307, 0.241], [9.931, 0.528, 10.097], [5.77, 5.746, 6.921], [2.049, 6.461, 2.706], [4.403, 0.08, 0.577], [0.154, 4.896, 2.103], [1.962, 2.796, 10.78], [9.67, 2.81, 8.068], [1.314, 7.695, 5.506], [3.516, 4.723, 7.727], [3.186, 5.062, 4.788], [9.918, 2.419, 1.073], [3.839, 2.009, 8.756], [6.293, 8.678, 1.573], [9.409, 8.829, 9.892]], "Ta": [[2.916, 3.589, 9.194], [10.567, 7.937, 6.443]], "Zr": [[5.845, 1.046, 10.377], [8.051, 3.695, 8.976], [6.958, 7.07, 2.569], [5.562, 10.295, 2.418], [10.054, 9.349, 3.306], [4.931, 6.166, 8.677], [8.709, 1.298, 2.232], [9.847, 6.791, 9.551], [1.435, 4.368, 3.793], [0.069, 2.362, 9.829], [10.289, 4.442, 6.79], [3.117, 9.074, 4.75], [7.694, 6.461, 6.714], [0.507, 10.015, 9.511], [2.33, 6.139, 6.625], [7.212, 9.642, 5.146], [5.976, 2.081, 4.21], [8.231, 4.469, 4.358], [2.748, 9.678, 0.867], [7.351, 9.122, 8.422], [9.3, 4.444, 1.1], [3.208, 0.131, 8.124], [3.218, 2.27, 1.633], [3.807, 6.07, 1.766], [5.016, 5.779, 4.998]]}}, "structure_relaxed_by_dft": {"cubic_cell_side_angstrom": 10.871, "positions_angstrom": {"Al": [[8.804, 10.177, 10.826], [0.621, 6.585, 1.691], [2.397, 6.786, 10.054], [5.969, 4.205, 0.223], [6.328, 0.965, 7.448], [1.13, 0.744, 3.256]], "O": [[7.876, 2.768, 3.352], [7.594, 3.522, 0.165], [1.766, 2.394, 3.489], [6.853, 0.899, 1.226], [7.573, 10.675, 6.978], [6.303, 7.562, 9.022], [5.616, 1.58, 6.027], [7.155, 0.357, 3.726], [4.989, 6.86, 3.245], [5.302, 9.602, 4.464], [1.975, 0.628, 1.684], [9.993, 4.235, 10.058], [3.006, 7.106, 8.459], [1.227, 3.597, 8.44], [2.65, 9.765, 9.581], [6.019, 4.64, 9.387], [3.139, 4.193, 2.211], [1.22, 4.577, 5.894], [9.567, 6.316, 5.757], [3.814, 7.378, 5.783], [3.651, 9.381, 2.664], [8.248, 5.442, 2.565], [0.821, 9.385, 0.52], [10.246, 0.668, 3.39], [5.935, 4.063, 4.361], [8.023, 8.555, 3.622], [0.348, 6.229, 7.704], [1.252, 0.872, 8.719], [8.657, 5.528, 8.354], [7.102, 6.314, 4.683], [10.172, 3.961, 4.64], [3.273, 7.618, 0.467], [10.443, 7.692, 2.454], [7.281, 10.397, 10.004], [6.818, 2.039, 8.741], [6.734, 8.284, 6.526], [4.57, 1.432, 2.974], [3.377, 5.252, 10.302], [1.314, 9.944, 3.885], [5.768, 5.621, 1.192], [9.665, 9.233, 5.389], [8.913, 7.872, 7.727], [5.276, 10.747, 8.441], [4.852, 2.831, 0.335], [3.044, 10.297, 6.256], [9.006, 10.169, 1.658], [0.465, 8.873, 7.881], [8.102, 4.229, 6.406], [0.776, 6.64, 10.716], [8.845, 6.314, 0.237], [9.918, 0.526, 10.105], [5.77, 5.738, 6.926], [2.046, 6.502, 2.717], [4.398, 0.08, 0.573], [0.167, 4.903, 2.098], [1.96, 2.797, 10.77], [9.653, 2.794, 8.075], [1.307, 7.672, 5.489], [3.513, 4.714, 7.716], [3.189, 5.072, 4.767], [9.911, 2.425, 1.073], [3.833, 1.997, 8.744], [6.308, 8.683, 1.562], [9.391, 8.83, 9.877]], "Ta": [[2.916, 3.584, 9.182], [10.552, 7.934, 6.435]], "Zr": [[5.831, 1.042, 10.369], [8.036, 3.69, 8.967], [6.965, 7.073, 2.563], [5.556, 10.29, 2.411], [10.046, 9.339, 3.288], [4.933, 6.164, 8.682], [8.699, 1.301, 2.235], [9.839, 6.777, 9.54], [1.442, 4.37, 3.788], [0.065, 2.36, 9.824], [10.299, 4.417, 6.79], [3.12, 9.042, 4.726], [7.687, 6.455, 6.723], [0.493, 9.999, 9.512], [2.325, 6.137, 6.627], [7.208, 9.65, 5.141], [5.978, 2.091, 4.207], [8.234, 4.482, 4.373], [2.744, 9.669, 0.864], [7.363, 9.12, 8.417], [9.301, 4.447, 1.099], [3.192, 0.12, 8.103], [3.206, 2.273, 1.629], [3.803, 6.079, 1.777], [5.022, 5.785, 5.001]]}}, "run_times": ["melt and quench on the learned potential PET-MAD-S 1.6 (with VASP's single points, to correct its pressure), 6 runs (97 to 103 atoms): 3,567 to 8,578 s each on 4 vCPUs (AMD EPYC, Intel Xeon).", "r²SCAN+rVV10 relaxation in VASP, 6 runs (97 to 103 atoms): 283 to 1,704 s each on 16 vCPUs (AMD EPYC, Intel Xeon).", "r²SCAN response to a field in VASP, 4 runs (97 to 103 atoms): 700 to 1,760 s each on 16 vCPUs (AMD EPYC, Intel Xeon).", "r²SCAN+rVV10 force constants in VASP, 4 runs (97 to 103 atoms): 369 to 607 s each on 16 vCPUs (AMD EPYC).", "r²SCAN+rVV10 elastic constants in VASP, 6 runs (97 to 103 atoms): 564 to 1,498 s each on 16 vCPUs (AMD EPYC, Intel Xeon).", "HSE06 levels in VASP, 4 runs (97 to 103 atoms): 158 to 327 s each on 16 vCPUs (AMD EPYC, Intel Xeon).", "r²SCAN optical spectrum in VASP, 4 runs (97 to 103 atoms): 699 to 1,056 s each on 16 vCPUs (AMD EPYC, Intel Xeon)."]}